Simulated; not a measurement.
{"formula": "Ag2NiMnO4", "space_group": "P2/m", "property": "relaxed structure and formation energy", "method": {"name": "r²SCAN+U (U = 2.4 eV on Ni and 1.7 eV on Mn)", "program": "dft", "known_error": "On oxides and halides with a U in our tests, it missed measured formation enthalpies by 0.03 eV per atom and volumes by 1% on average. Its competing phases and elements may have used one too. Put on one zero, their energies agreed within 0.13 meV per atom in nine of ten, but about one magnetic run in fifty ended in another state."}, "notes": ["A learned potential took the relaxation's first steps, and DFT finished it. No distortion of lower symmetry was looked for, except any that an order of spins or orbitals brings, so the crystal may be unstable against one.", "The hull is built from a list of measured and predicted phases of these elements, in the same method. Most of those were relaxed by a learned potential and then loosely by DFT, which in a few left the potential's cell as it was.", "The energies of the metals with a U, and of O₂, F₂ and Cl₂, each have a shift that is fitted to measured formation enthalpies.", "A label such as Ag1 counts that element's sites, in the structure's order.", "The formation energy is relative to fcc Ag, Ni's fitted energy, Mn's fitted energy and O₂'s fitted energy.", "Our list of phases has no other structure of this formula, so none was compared.", "Its gap is called direct or indirect in the zone of the magnetic cell, which is twice as large as the crystal's primitive cell and folds its bands.", "In our tests on oxides, the gap in r²SCAN with a U missed measured ones by 0.5 eV on average, and was about as often too wide as too narrow.", "r²SCAN+U can choose the wrong magnetic order, or give one to a crystal that really has none."], "caution": "Some of these results are doubtful; see the notes after them.", "values": {"formation_energy_eV_per_atom": -1.16, "energy_above_hull_meV_per_atom": 0, "band_gap_eV": 0.56, "gap_is_direct": false, "least_direct_gap_eV": 0.57, "density_g_per_cm3": 6.93, "volume_Å3_per_atom": 11.78, "magnetic_order": "antiferromagnetic", "kind_of_order_is_decided_in_this_method": true, "net_moment_μB_per_formula_unit": 0.0, "dimensions_of_bonding": 3, "is_polar": false, "nearest_neighbours_Å": {"Mn–O": 1.9, "Ni–O": 2.03, "Ag–O": 2.08}, "neighbours": {"Ag1": "2 O at 2.08 Å (180° apart) and 6 Ag (2 at 2.95 and 4 at 2.98 Å)", "Ag2": "2 O at 2.09 Å (180° apart) and 6 Ag (2 at 2.95 and 4 at 2.98 Å)", "Ni": "6 O (4 at 2.03 and 2 at 2.08 Å) [NiO₆ octahedron, angles 79 to 101°]", "Mn": "6 O (2 at 1.90 and 4 at 1.94 Å) [MnO₆ octahedron, angles 81 to 99°]", "O1": "1 Mn at 1.90 Å, 2 Ni at 2.03 Å and 1 Ag at 2.08 Å", "O2": "2 Mn at 1.94 Å, 1 Ni at 2.08 Å and 1 Ag at 2.09 Å"}, "shortest_distances_of_other_pairs_Å": {"Ni–Ni": 2.95, "Mn–Mn": 2.95, "Ni–Mn": 2.98, "Ag–Ni": 3.51, "Ag–Mn": 3.51}, "lowest_mixture_of_other_formulas": [{"formula": "NiMnO3", "space_group": "R-3", "share_of_atoms": 0.625, "formation_energy_eV_per_atom": -1.655, "structure_is_from": "the Materials Project"}, {"formula": "Ag2O", "space_group": "Pn-3m", "share_of_atoms": 0.375, "formation_energy_eV_per_atom": -0.197, "structure_is_from": "the Materials Project"}], "energy_above_that_mixture_meV_per_atom": -52}, "structure": {"cell": {"a": 5.189, "b": 2.948, "c": 6.424, "beta": 106.51}, "sites": [["Ag", "1a", 0, 0, 0], ["Ag", "1e", 0.5, 0.5, 0], ["Ni", "1f", 0, 0.5, 0.5], ["Mn", "1g", 0.5, 0, 0.5], ["O", "2m", 0.1325, 0, 0.3378], ["O", "2n", 0.4094, 0.5, 0.6615]], "relaxed_in": "r²SCAN+U (U = 2.4 eV on Ni and 1.7 eV on Mn)", "before_relaxation": {"source": "a calculated one, made by putting other elements into a structure from the Materials Project or the Crystallography Open Database and relaxing it with the learned potential PET-OMat", "space_group": "P2/m", "cell": {"a": 5.273, "b": 3.008, "c": 6.444, "beta": 106.17}, "sites": [["Ag", "1a", 0, 0, 0], ["Ag", "1e", 0.5, 0.5, 0], ["Ni", "1f", 0, 0.5, 0.5], ["Mn", "1g", 0.5, 0, 0.5], ["O", "2m", 0.1316, 0, 0.3378], ["O", "2n", 0.4057, 0.5, 0.6616]]}}, "notes_on_the_results": {"notes": ["Through its 6 O, Ni shares edges with 2 Ni and 4 Mn. Through its 6 O, Mn shares edges with 4 Ni and 2 Mn. That count leaves out Ag.", "The relaxed crystal is itself among the listed phases, one from our own calculations.", "In rougher runs, whose k-points may differ, another magnetic order lies only 2.1 meV per Ni or Mn atom above the one that is given, and has a gap in r²SCAN+U that is about 0.4 eV narrower.", "Occupations of the d shells' natural orbitals, out of 1 for each spin, with U = 1.7 eV on Mn and 2.4 eV on Ni: Ni, majority 1.00 × 3, 0.99 × 2 and minority 0.99 × 3, 0.18, 0.15; Mn, majority 0.99 × 3, 0.52, 0.50 and minority 0.32, 0.30, 0.14, 0.12, 0.08."]}, "run_times": {"relaxation_and_ground_state": ["r²SCAN+U single point, 19 runs (8 atoms): from 12 s (96 k-points, spin-polarised) to 29 s (384 k-points, spin-polarised) on 4 vCPUs (AMD EPYC), summing to 5.2 min.", "r²SCAN+U single point, 8 runs (spin-polarised): from 13 s (16 atoms, 150 k-points, light settings) to 34 s (16 atoms, 480 k-points) on 16 vCPUs (AMD EPYC), summing to 2.7 min.", "r²SCAN+U search for the lowest filling of the orbitals (8 atoms, 30 k-points, spin-polarised, light settings): 15 s on 4 vCPUs (AMD EPYC).", "r²SCAN+U relaxation, 3 runs (spin-polarised): from 14 s (8 atoms, 200 k-points, 5 steps) to 22 s (16 atoms, 100 k-points, 5 steps) on 16 vCPUs (AMD EPYC), summing to 57 s.", "r²SCAN+U single point with band energies, 2 runs (16 atoms, 480 k-points, spin-polarised): 35 s (bands at 20 k-points) and 45 s (bands at 194 k-points) on 16 vCPUs (AMD EPYC).", "Together these used 1.7 vCPU-hours."]}}